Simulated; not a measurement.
{"material": "Sr on ZnTe(110)", "family": "semiconductors under one contact", "design": {"semiconductor": "ZnTe", "face": "(110)", "contact": "Sr"}, "name": "Sr on ZnTe(110)", "semiconductor": "ZnTe", "semiconductor_face": "(110)", "contact": "Sr", "contact_structure": "fcc", "contact_space_group": "Fm-3m", "spin": "none, so any magnetic order is left out", "terminating_element": null, "segregated_element": null, "method": "Periodic cells of alternating semiconductor and contact, each with two interfaces and its own orientation of the contact, which takes the strain. The learned potential PET-MAD chose each cell's endings and arrangement. Our DFT code then relaxed all but the semiconductor's middle in r²SCAN (PAW, 480 eV). A barrier joins r²SCAN's Fermi level to the bulk's HSE06 band edges through the electrostatic potential in that middle, with spin–orbit coupling in the valence edge. It and the interface energy are means of the cell's two interfaces. The interface energy is against the bulk semiconductor and the strained contact, whose strain energy is the learned potential's, at the chemical potentials given, which are in the middle of any range that is left free, and against the pure element for any added atoms. That with no reservoir has each cell at the potentials that favour it least, of those that the two crystals allow. A relaxation has settled once its forces are under 0.12 eV/Å and the next step promises under 0.03 eV, or once they are under 0.35 eV/Å and two steps have gained under 0.03 eV.", "check_against_measurements": {"summary": "The calculated electron barriers were compared with 84 published values, for cleanly laid metals and a few silicides on 16 semiconductors, and their difference between two semiconductors under one contact was 0.42 eV off (root mean square), or 0.38 eV without two partly finished cases. Diamond, SiC, GaN and ZnO were then set aside, as their barriers had been 0.6 to 1.2 eV off in separate checks of changing the contact, and on the other eleven it was 0.30 eV off, against 0.58 eV for predicting none, with barriers that were 0.16 eV too low on average, and nearly 0.4 eV on ZnS, ZnTe and CdTe. The difference between two contacts on one III–V crystal was worse than predicting none, and so was that between two nitrides or other such compounds on Si or Ge. On Ge, counting a later comparison, six of the seven contacts that were calculated under 0.35 eV measure 0.49 to 0.60. The ordered alloys, InAs, GaSb, AlSb, AlP, BP, BAs, BeTe, CdSe, the polar faces of CdS, compound contacts on any of these but Si and Ge, hole barriers, interface energies and the effect of changing the face are unchecked.", "properties": {"electron barrier": {"bar": "missed, with an error in a change of 0.42 eV, against a bar of 0.40 and 1.50 for predicting no change, once two partly finished cases are counted", "least_change_taken_as_resolved": "0.45 eV"}}, "failed": {"a barrier's change between two contacts on one III–V crystal": "an error in a change of 0.22 eV, against a bar of 0.40 and 0.17 for predicting no change", "a barrier's change between two nitrides or other such compounds on Si or Ge": "an error in a change of 0.36 eV, against a bar of 0.40 and 0.26 for predicting no change"}}, "notes": ["every interface is clean and at 0 K; the search lets the outer 3 to 4 Å of each crystal mix, which for a reactive metal can take up most or all of the contact, as that may be only 11 Å thick", "the search is short and can miss the lowest arrangement, and the barriers have no image lowering or band bending", "the k-mesh is shifted to leave out the zone's centre, so states at a band's very edge aren't sampled; a negative barrier means that the Fermi level lies in the band, and its size is rough", "VASP supplied the band edges' small steps from the k-mesh to the true extrema, and the spin–orbit shift"], "caution": "Some of these results are doubtful; see the notes after them.", "electron_barrier_eV": 0.71, "hole_barrier_eV": 1.25, "hse06_band_gap_eV": 1.96, "interface_energy_J_per_m2": -3.81, "interface_energy_with_no_reservoir_J_per_m2": -3.34, "values_are": "means over the cells", "cells_without_a_result": 0, "barrier_standard_error_eV": 0.12, "barrier_standard_error_is": "from the difference between a cell's two interfaces", "chemical_potentials_against_the_elements_eV": {"Zn": -0.57, "Te": -0.57, "Sr": 0.0}, "cells": [{"contact_face": "(100)", "contact_strains_percent": [6.3, 0.2], "area_angstrom2": 79.3, "formula": "Sr18Te38Zn31", "electron_barrier_eV": 0.72, "hole_barrier_eV": 1.24, "interface_energy_J_per_m2": -3.89, "rough_electron_barriers_at_the_semiconductors_upper_and_lower_faces_from_the_field_in_its_middle_eV": [0.55, 0.9], "depth_of_the_deepest_atom_whose_bonding_differs_from_the_bulks_angstrom": 4.8, "k_mesh": [4, 2, 1], "largest_force_eV_per_angstrom": 0.058, "relaxation_settled": true, "thickest_mixed_layer_angstrom": 6.4, "contact_atoms": 18, "contact_atoms_over_3.6_angstrom_from_the_semiconductors": 0, "structure_from_the_learned_potential": {"lattice_angstrom": [[0.0, 6.115, 0.0], [-12.971, 0.0, 0.0], [-2.194, -2.296, 34.509]], "species": ["Te", "Te", "Te", "Te", "Sr", "Sr", "Sr", "Sr", "Sr", "Te", "Te", "Zn", "Te", "Sr", "Sr", "Sr", "Zn", "Zn", "Zn", "Te", "Zn", "Te", "Zn", "Te", "Zn", "Te", "Te", "Te", "Zn", "Zn", "Zn", "Te", "Te", "Te", "Zn", "Zn", "Zn", "Te", "Te", "Te", "Zn", "Zn", "Zn", "Te", "Te", "Te", "Zn", "Zn", "Zn", "Te", "Te", "Te", "Zn", "Zn", "Zn", "Te", "Te", "Te", "Zn", "Zn", "Zn", "Te", "Te", "Te", "Zn", "Zn", "Zn", "Sr", "Sr", "Zn", "Zn", "Zn", "Sr", "Te", "Te", "Te", "Sr", "Sr", "Sr", "Te", "Sr", "Sr", "Sr", "Sr", "Te", "Te", "Te"], "cartesian_positions_angstrom": [[-9.769, 0.578, -15.63], [-3.197, 0.573, -15.592], [0.005, 3.594, -15.243], [-6.479, 3.574, -15.606], [-9.756, 3.635, -15.254], [-6.483, 0.513, -15.866], [-3.202, 3.629, -15.245], [0.009, 0.532, -14.522], [-6.484, 3.376, -12.358], [-9.736, 3.718, -11.887], [-3.231, 3.709, -11.873], [-6.486, 0.289, -10.546], [-0.0, 0.321, -11.26], [-9.791, 0.697, -10.794], [-3.179, 0.684, -10.804], [-0.008, 3.335, -10.129], [-6.496, 2.49, -9.452], [-7.938, 4.498, -9.72], [-5.041, 4.488, -9.71], [-10.795, 1.677, -7.737], [-4.294, 5.831, -7.778], [-2.193, 1.677, -7.739], [-8.682, 5.834, -7.778], [-6.485, 1.24, -7.239], [-0.008, 0.452, -7.108], [0.0, 4.586, -5.405], [-8.647, 4.586, -5.405], [-4.324, 4.586, -5.405], [-10.809, 3.057, -5.405], [-6.486, 3.057, -5.405], [-2.162, 3.057, -5.405], [-10.809, 1.529, -3.243], [-6.486, 1.529, -3.243], [-2.162, 1.529, -3.243], [-8.647, 0.0, -3.243], [-4.324, 0.0, -3.243], [0.0, 0.0, -3.243], [-8.647, 4.586, -1.081], [-4.324, 4.586, -1.081], [0.0, 4.586, -1.081], [-6.486, 3.057, -1.081], [-2.162, 3.057, -1.081], [-10.809, 3.057, -1.081], [-6.486, 1.529, 1.081], [-2.162, 1.529, 1.081], [-10.809, 1.529, 1.081], [-4.324, 0.0, 1.081], [0.0, 0.0, 1.081], [-8.647, 0.0, 1.081], [-4.324, 4.586, 3.243], [0.0, 4.586, 3.243], [-8.647, 4.586, 3.243], [-2.162, 3.057, 3.243], [-10.809, 3.057, 3.243], [-6.486, 3.057, 3.243], [-2.162, 1.529, 5.405], [-10.809, 1.529, 5.405], [-6.486, 1.529, 5.405], [0.0, 0.0, 5.405], [-8.647, 0.0, 5.405], [-4.324, 0.0, 5.405], [-8.648, 4.302, 7.643], [-0.168, 4.742, 7.617], [-4.181, 4.752, 7.629], [-11.082, 2.857, 7.744], [-6.2, 2.856, 7.742], [-2.17, 2.747, 7.792], [-10.763, 0.008, 9.263], [-6.568, 0.033, 9.285], [-4.356, 2.215, 9.269], [-12.934, 2.237, 9.255], [-2.154, 1.755, 10.222], [-2.175, 4.759, 10.529], [-8.698, 1.19, 11.659], [-11.926, 4.607, 11.949], [-5.394, 4.633, 11.96], [-8.651, 4.221, 12.2], [-4.494, 1.604, 12.551], [-12.74, 1.578, 12.517], [-2.186, 4.217, 14.62], [-2.17, 1.207, 16.092], [-12.015, 4.396, 15.506], [-8.659, 1.252, 15.316], [-5.319, 4.401, 15.538], [-8.661, 4.313, 15.408], [-5.403, 1.339, 15.713], [-11.914, 1.335, 15.703]]}, "structure_relaxed_in_r2scan": {"lattice_angstrom": [[0.0, 6.115, 0.0], [-12.971, 0.0, 0.0], [-2.174, -2.204, 34.471]], "species": ["Te", "Te", "Te", "Te", "Sr", "Sr", "Sr", "Sr", "Sr", "Te", "Te", "Zn", "Te", "Sr", "Sr", "Sr", "Zn", "Zn", "Zn", "Te", "Zn", "Te", "Zn", "Te", "Zn", "Te", "Te", "Te", "Zn", "Zn", "Zn", "Te", "Te", "Te", "Zn", "Zn", "Zn", "Te", "Te", "Te", "Zn", "Zn", "Zn", "Te", "Te", "Te", "Zn", "Zn", "Zn", "Te", "Te", "Te", "Zn", "Zn", "Zn", "Te", "Te", "Te", "Zn", "Zn", "Zn", "Te", "Te", "Te", "Zn", "Zn", "Zn", "Sr", "Sr", "Zn", "Zn", "Zn", "Sr", "Te", "Te", "Te", "Sr", "Sr", "Sr", "Te", "Sr", "Sr", "Sr", "Sr", "Te", "Te", "Te"], "cartesian_positions_angstrom": [[-9.781, 0.535, -15.52], [-3.187, 0.536, -15.508], [0.004, 3.538, -15.253], [-6.482, 3.527, -15.681], [-9.758, 3.593, -15.23], [-6.484, 0.468, -15.694], [-3.206, 3.594, -15.228], [0.004, 0.476, -14.429], [-6.483, 3.404, -12.405], [-9.718, 3.723, -11.839], [-3.249, 3.717, -11.834], [-6.484, 0.308, -11.038], [0.003, 0.336, -11.196], [-9.765, 0.704, -10.775], [-3.202, 0.697, -10.778], [-0.003, 3.351, -10.035], [-6.489, 2.361, -9.618], [-7.819, 4.538, -9.758], [-5.158, 4.542, -9.755], [-10.786, 1.674, -7.702], [-4.351, 5.793, -7.804], [-2.186, 1.673, -7.702], [-8.618, 5.792, -7.805], [-6.485, 1.291, -7.285], [-0.0, 0.477, -7.084], [0.0, 4.586, -5.405], [-8.647, 4.586, -5.405], [-4.324, 4.586, -5.405], [-10.809, 3.057, -5.405], [-6.486, 3.057, -5.405], [-2.162, 3.057, -5.405], [-10.809, 1.529, -3.243], [-6.486, 1.529, -3.243], [-2.162, 1.529, -3.243], [-8.647, 0.0, -3.243], [-4.324, 0.0, -3.243], [0.0, 0.0, -3.243], [-8.647, 4.586, -1.081], [-4.324, 4.586, -1.081], [0.0, 4.586, -1.081], [-6.486, 3.057, -1.081], [-2.162, 3.057, -1.081], [-10.809, 3.057, -1.081], [-6.486, 1.529, 1.081], [-2.162, 1.529, 1.081], [-10.809, 1.529, 1.081], [-4.324, 0.0, 1.081], [0.0, 0.0, 1.081], [-8.647, 0.0, 1.081], [-4.324, 4.586, 3.243], [0.0, 4.586, 3.243], [-8.647, 4.586, 3.243], [-2.162, 3.057, 3.243], [-10.809, 3.057, 3.243], [-6.486, 3.057, 3.243], [-2.162, 1.529, 5.405], [-10.809, 1.529, 5.405], [-6.486, 1.529, 5.405], [0.0, 0.0, 5.405], [-8.647, 0.0, 5.405], [-4.324, 0.0, 5.405], [-8.646, 4.309, 7.619], [-0.167, 4.757, 7.622], [-4.167, 4.767, 7.633], [-11.116, 2.891, 7.724], [-6.167, 2.888, 7.726], [-2.165, 2.746, 7.807], [-10.757, 0.022, 9.265], [-6.555, 0.034, 9.282], [-4.338, 2.226, 9.245], [-12.944, 2.246, 9.245], [-2.154, 1.754, 10.236], [-2.168, 4.778, 10.627], [-8.679, 1.222, 11.69], [-11.911, 4.666, 11.98], [-5.399, 4.684, 11.992], [-8.653, 4.253, 12.213], [-4.502, 1.659, 12.494], [-12.754, 1.639, 12.478], [-2.172, 4.294, 14.59], [-2.168, 1.281, 16.056], [-11.998, 4.45, 15.564], [-8.654, 1.292, 15.314], [-5.315, 4.455, 15.573], [-8.656, 4.352, 15.454], [-5.384, 1.394, 15.671], [-11.925, 1.389, 15.667]]}}, {"contact_face": "(110)", "contact_strains_percent": [0.2, 0.2], "area_angstrom2": 79.3, "formula": "Sr22Te44Zn37", "electron_barrier_eV": 0.85, "hole_barrier_eV": 1.11, "interface_energy_J_per_m2": -3.8, "rough_electron_barriers_at_the_semiconductors_upper_and_lower_faces_from_the_field_in_its_middle_eV": [1.17, 0.53], "depth_of_the_deepest_atom_whose_bonding_differs_from_the_bulks_angstrom": 4.3, "k_mesh": [4, 4, 1], "largest_force_eV_per_angstrom": 0.074, "relaxation_settled": true, "thickest_mixed_layer_angstrom": 10.2, "contact_atoms": 22, "contact_atoms_over_3.6_angstrom_from_the_semiconductors": 0, "structure_from_the_learned_potential": {"lattice_angstrom": [[4.324, 6.115, 0.0], [-8.647, 6.115, 0.0], [-3.488, 4.459, 43.334]], "species": ["Te", "Te", "Sr", "Te", "Te", "Te", "Sr", "Te", "Sr", "Sr", "Sr", "Zn", "Te", "Zn", "Zn", "Zn", "Sr", "Sr", "Zn", "Te", "Te", "Zn", "Zn", "Zn", "Te", "Te", "Te", "Zn", "Zn", "Te", "Te", "Te", "Zn", "Zn", "Zn", "Te", "Te", "Te", "Zn", "Zn", "Zn", "Te", "Te", "Te", "Zn", "Zn", "Zn", "Te", "Te", "Te", "Zn", "Zn", "Zn", "Te", "Te", "Te", "Zn", "Zn", "Zn", "Te", "Te", "Te", "Zn", "Zn", "Zn", "Zn", "Te", "Zn", "Te", "Zn", "Te", "Te", "Zn", "Te", "Zn", "Zn", "Te", "Zn", "Sr", "Zn", "Zn", "Te", "Sr", "Sr", "Te", "Te", "Te", "Sr", "Sr", "Sr", "Te", "Te", "Te", "Te", "Sr", "Sr", "Sr", "Sr", "Sr", "Sr", "Sr", "Sr", "Sr"], "cartesian_positions_angstrom": [[0.597, 6.913, -19.223], [-7.415, 3.333, -20.446], [-0.797, 9.976, -18.162], [2.379, 0.808, -18.009], [-2.644, 8.581, -16.002], [-2.351, 4.212, -16.451], [-3.779, 6.175, -14.079], [3.27, 6.066, -15.68], [0.238, 7.125, -15.564], [-0.427, 2.796, -14.188], [2.708, 4.975, -12.598], [-0.451, 5.973, -12.761], [-6.41, 7.809, -12.553], [-3.08, 1.956, -12.272], [-2.164, 4.372, -11.878], [-1.271, 7.994, -11.604], [-4.257, 7.033, -10.096], [-0.343, 1.939, -10.228], [-4.036, 3.71, -10.564], [0.211, 5.115, -9.974], [-4.127, 10.835, -9.771], [-1.841, 9.291, -9.546], [2.212, 3.773, -9.045], [-4.317, 4.398, -8.097], [-6.498, 7.69, -7.673], [-2.228, 1.674, -7.621], [-2.281, 7.584, -7.536], [-0.028, 6.22, -7.491], [4.208, 6.209, -7.423], [-4.324, 4.586, -5.405], [-4.324, 10.701, -5.405], [0.0, 4.586, -5.405], [-2.162, 9.172, -5.405], [-6.486, 9.172, -5.405], [-2.162, 3.057, -5.405], [-2.162, 7.643, -3.243], [-6.486, 7.643, -3.243], [-2.162, 1.529, -3.243], [-4.324, 6.115, -3.243], [-8.647, 6.115, -3.243], [0.0, 6.115, -3.243], [-4.324, 4.586, -1.081], [-4.324, 10.701, -1.081], [0.0, 4.586, -1.081], [-2.162, 9.172, -1.081], [-6.486, 9.172, -1.081], [-2.162, 3.057, -1.081], [-2.162, 7.643, 1.081], [-6.486, 7.643, 1.081], [-2.162, 1.529, 1.081], [-4.324, 6.115, 1.081], [-8.647, 6.115, 1.081], [0.0, 6.115, 1.081], [-4.324, 4.586, 3.243], [-4.324, 10.701, 3.243], [0.0, 4.586, 3.243], [-2.162, 9.172, 3.243], [-6.486, 9.172, 3.243], [-2.162, 3.057, 3.243], [-2.162, 7.643, 5.405], [-6.486, 7.643, 5.405], [-2.162, 1.529, 5.405], [-4.324, 6.115, 5.405], [-8.647, 6.115, 5.405], [0.0, 6.115, 5.405], [-2.167, 3.139, 7.493], [0.05, 4.595, 7.509], [-6.444, 9.17, 7.527], [-4.301, 10.72, 7.638], [-2.179, 9.109, 7.588], [-4.385, 4.588, 7.606], [-2.055, 7.376, 9.707], [0.391, 5.957, 9.784], [-2.114, 1.805, 9.806], [-4.46, 6.124, 9.772], [4.169, 6.025, 9.979], [-6.602, 7.73, 9.808], [1.777, 4.152, 10.872], [-1.687, 4.561, 11.752], [-4.377, 10.259, 11.647], [-2.462, 8.784, 11.902], [-4.875, 4.832, 12.118], [2.221, 6.54, 12.77], [-5.767, 7.874, 13.214], [-0.949, 7.101, 13.69], [-0.248, 2.752, 14.14], [-5.353, 10.755, 15.338], [-1.993, 9.842, 14.872], [-0.156, 5.329, 16.151], [0.187, 1.078, 16.922], [-5.33, 6.452, 16.255], [4.207, 5.442, 19.787], [-1.363, 8.265, 18.268], [-0.896, 3.673, 18.972], [-4.005, 5.064, 18.795], [-4.643, 9.034, 17.952], [1.402, 7.126, 19.868], [-2.845, 13.686, 21.555], [-1.379, 4.789, 22.132], [-2.86, 9.174, 21.501], [0.156, 8.231, 25.506], [-4.303, 6.474, 24.953], [-6.159, 11.051, 24.505]]}, "structure_relaxed_in_r2scan": {"lattice_angstrom": [[4.324, 6.115, 0.0], [-8.647, 6.115, 0.0], [-3.512, 4.417, 43.326]], "species": ["Te", "Te", "Sr", "Te", "Te", "Te", "Sr", "Te", "Sr", "Sr", "Sr", "Zn", "Te", "Zn", "Zn", "Zn", "Sr", "Sr", "Zn", "Te", "Te", "Zn", "Zn", "Zn", "Te", "Te", "Te", "Zn", "Zn", "Te", "Te", "Te", "Zn", "Zn", "Zn", "Te", "Te", "Te", "Zn", "Zn", "Zn", "Te", "Te", "Te", "Zn", "Zn", "Zn", "Te", "Te", "Te", "Zn", "Zn", "Zn", "Te", "Te", "Te", "Zn", "Zn", "Zn", "Te", "Te", "Te", "Zn", "Zn", "Zn", "Zn", "Te", "Zn", "Te", "Zn", "Te", "Te", "Zn", "Te", "Zn", "Zn", "Te", "Zn", "Sr", "Zn", "Zn", "Te", "Sr", "Sr", "Te", "Te", "Te", "Sr", "Sr", "Sr", "Te", "Te", "Te", "Te", "Sr", "Sr", "Sr", "Sr", "Sr", "Sr", "Sr", "Sr", "Sr"], "cartesian_positions_angstrom": [[0.588, 7.03, -19.303], [-7.572, 3.455, -20.452], [-0.737, 9.917, -18.236], [2.466, 0.714, -17.672], [-2.66, 8.643, -16.005], [-2.264, 4.292, -16.558], [-4.392, 6.14, -14.608], [3.12, 6.062, -15.694], [0.114, 7.178, -15.332], [-0.418, 2.809, -14.281], [2.698, 5.004, -12.577], [-0.468, 5.847, -12.565], [-6.478, 7.829, -12.512], [-3.111, 2.05, -12.47], [-2.541, 4.426, -12.357], [-1.206, 8.095, -11.74], [-4.154, 6.942, -10.257], [-0.546, 2.059, -10.285], [-3.856, 3.525, -10.475], [0.308, 5.094, -9.883], [-4.104, 10.859, -9.758], [-1.842, 9.265, -9.641], [2.284, 3.69, -9.061], [-4.379, 4.398, -8.1], [-6.431, 7.635, -7.659], [-2.202, 1.645, -7.555], [-2.255, 7.606, -7.546], [-0.026, 6.237, -7.479], [4.259, 6.209, -7.446], [-4.324, 4.586, -5.405], [-4.324, 10.701, -5.405], [0.0, 4.586, -5.405], [-2.162, 9.172, -5.405], [-6.486, 9.172, -5.405], [-2.162, 3.057, -5.405], [-2.162, 7.643, -3.243], [-6.486, 7.643, -3.243], [-2.162, 1.529, -3.243], [-4.324, 6.115, -3.243], [-8.647, 6.115, -3.243], [0.0, 6.115, -3.243], [-4.324, 4.586, -1.081], [-4.324, 10.701, -1.081], [0.0, 4.586, -1.081], [-2.162, 9.172, -1.081], [-6.486, 9.172, -1.081], [-2.162, 3.057, -1.081], [-2.162, 7.643, 1.081], [-6.486, 7.643, 1.081], [-2.162, 1.529, 1.081], [-4.324, 6.115, 1.081], [-8.647, 6.115, 1.081], [0.0, 6.115, 1.081], [-4.324, 4.586, 3.243], [-4.324, 10.701, 3.243], [0.0, 4.586, 3.243], [-2.162, 9.172, 3.243], [-6.486, 9.172, 3.243], [-2.162, 3.057, 3.243], [-2.162, 7.643, 5.405], [-6.486, 7.643, 5.405], [-2.162, 1.529, 5.405], [-4.324, 6.115, 5.405], [-8.647, 6.115, 5.405], [0.0, 6.115, 5.405], [-2.148, 3.126, 7.534], [0.042, 4.617, 7.495], [-6.433, 9.243, 7.49], [-4.291, 10.775, 7.646], [-2.21, 9.137, 7.588], [-4.375, 4.578, 7.584], [-2.05, 7.388, 9.665], [0.462, 5.853, 9.851], [-2.072, 1.769, 9.809], [-4.453, 6.19, 9.71], [4.336, 6.049, 10.077], [-6.559, 7.792, 9.706], [1.694, 4.048, 11.151], [-1.702, 4.548, 11.779], [-4.553, 10.341, 11.72], [-2.55, 8.926, 11.719], [-4.884, 4.863, 12.022], [2.129, 6.537, 12.798], [-5.87, 7.884, 13.169], [-0.994, 7.129, 13.741], [-0.345, 2.711, 14.223], [-5.464, 10.799, 15.489], [-2.152, 9.944, 14.624], [-0.242, 5.295, 16.169], [0.332, 1.072, 16.966], [-5.234, 6.36, 16.191], [4.322, 5.379, 19.792], [-1.272, 8.152, 18.491], [-0.891, 3.636, 19.068], [-4.128, 5.07, 18.952], [-4.469, 8.944, 17.921], [1.504, 6.994, 19.864], [-2.818, 13.86, 21.394], [-1.269, 4.831, 22.356], [-2.902, 9.084, 21.629], [0.054, 8.153, 25.536], [-4.322, 6.402, 24.906], [-6.16, 11.058, 24.423]]}}, {"contact_face": "(110)", "contact_strains_percent": [0.2, 0.2], "area_angstrom2": 52.9, "formula": "Sr12Te28Zn21", "electron_barrier_eV": 0.55, "hole_barrier_eV": 1.41, "interface_energy_J_per_m2": -3.74, "depth_of_the_deepest_atom_whose_bonding_differs_from_the_bulks_angstrom": 4.3, "k_mesh": [4, 4, 1], "largest_force_eV_per_angstrom": 0.071, "relaxation_settled": true, "thickest_mixed_layer_angstrom": 7.8, "contact_atoms": 12, "contact_atoms_over_3.6_angstrom_from_the_semiconductors": 0, "structure_from_the_learned_potential": {"lattice_angstrom": [[4.324, 6.115, 0.0], [-4.324, 6.115, 0.0], [0.691, 1.994, 36.709]], "species": ["Zn", "Te", "Te", "Te", "Sr", "Sr", "Te", "Zn", "Sr", "Te", "Te", "Zn", "Zn", "Te", "Te", "Zn", "Te", "Te", "Zn", "Zn", "Te", "Te", "Zn", "Zn", "Te", "Te", "Zn", "Zn", "Te", "Te", "Zn", "Zn", "Te", "Te", "Zn", "Zn", "Te", "Te", "Zn", "Zn", "Te", "Zn", "Te", "Zn", "Zn", "Te", "Te", "Sr", "Zn", "Sr", "Te", "Sr", "Te", "Sr", "Sr", "Te", "Te", "Sr", "Sr", "Sr", "Sr"], "cartesian_positions_angstrom": [[0.788, 8.852, -18.496], [-3.046, 6.365, -16.134], [1.264, 5.232, -16.098], [-2.35, 2.809, -13.586], [-0.389, 5.344, -13.174], [-4.437, 6.376, -13.099], [-1.931, 8.157, -12.19], [2.057, 5.081, -11.508], [1.066, 8.05, -10.518], [-0.162, 4.613, -9.818], [-0.052, 11.005, -9.867], [2.101, 3.261, -9.552], [0.064, 6.08, -7.553], [-2.125, 7.651, -7.603], [2.17, 7.672, -7.558], [-0.026, 0.041, -7.52], [0.0, 10.701, -5.405], [0.0, 4.586, -5.405], [2.162, 3.057, -5.405], [-2.162, 3.057, -5.405], [-2.162, 7.643, -3.243], [2.162, 7.643, -3.243], [-4.324, 6.115, -3.243], [0.0, 6.115, -3.243], [0.0, 10.701, -1.081], [0.0, 4.586, -1.081], [-2.162, 9.172, -1.081], [-2.162, 3.057, -1.081], [-2.162, 7.643, 1.081], [2.162, 7.643, 1.081], [-4.324, 6.115, 1.081], [0.0, 6.115, 1.081], [0.0, 10.701, 3.243], [0.0, 4.586, 3.243], [-2.162, 9.172, 3.243], [-2.162, 3.057, 3.243], [-2.162, 7.643, 5.405], [2.162, 7.643, 5.405], [-4.324, 6.115, 5.405], [0.0, 6.115, 5.405], [0.017, 10.723, 7.542], [-2.094, 3.056, 7.516], [0.048, 4.613, 7.578], [-2.173, 9.154, 7.586], [4.015, 6.237, 9.624], [1.923, 7.861, 9.929], [-2.375, 7.913, 10.086], [-1.492, 4.827, 10.347], [3.057, 4.625, 11.142], [-0.176, 1.606, 12.662], [0.88, 4.753, 12.837], [-0.101, 7.86, 12.724], [1.1, 10.85, 13.161], [-1.023, 4.734, 15.562], [3.216, 4.74, 15.439], [-2.328, 7.877, 15.581], [2.0, 7.72, 15.587], [-0.152, 8.015, 18.107], [-0.16, 1.462, 18.106], [-0.228, 4.738, 20.246], [4.112, 4.759, 21.364]]}, "structure_relaxed_in_r2scan": {"lattice_angstrom": [[4.324, 6.115, 0.0], [-4.324, 6.115, 0.0], [0.71, 1.937, 36.751]], "species": ["Zn", "Te", "Te", "Te", "Sr", "Sr", "Te", "Zn", "Sr", "Te", "Te", "Zn", "Zn", "Te", "Te", "Zn", "Te", "Te", "Zn", "Zn", "Te", "Te", "Zn", "Zn", "Te", "Te", "Zn", "Zn", "Te", "Te", "Zn", "Zn", "Te", "Te", "Zn", "Zn", "Te", "Te", "Zn", "Zn", "Te", "Zn", "Te", "Zn", "Zn", "Te", "Te", "Sr", "Zn", "Sr", "Te", "Sr", "Te", "Sr", "Sr", "Te", "Te", "Sr", "Sr", "Sr", "Sr"], "cartesian_positions_angstrom": [[0.694, 8.899, -18.369], [-2.992, 6.44, -16.156], [1.319, 5.212, -16.142], [-2.317, 2.855, -13.549], [-0.348, 5.399, -13.262], [-4.466, 6.426, -13.175], [-1.939, 8.155, -12.162], [2.086, 5.018, -11.545], [1.057, 8.014, -10.549], [-0.137, 4.617, -9.816], [-0.045, 10.987, -9.861], [2.11, 3.233, -9.536], [0.085, 6.068, -7.566], [-2.126, 7.633, -7.578], [2.169, 7.68, -7.547], [-0.041, 0.031, -7.541], [0.0, 10.701, -5.405], [0.0, 4.586, -5.405], [2.162, 3.057, -5.405], [-2.162, 3.057, -5.405], [-2.162, 7.643, -3.243], [2.162, 7.643, -3.243], [-4.324, 6.115, -3.243], [0.0, 6.115, -3.243], [0.0, 10.701, -1.081], [0.0, 4.586, -1.081], [-2.162, 9.172, -1.081], [-2.162, 3.057, -1.081], [-2.162, 7.643, 1.081], [2.162, 7.643, 1.081], [-4.324, 6.115, 1.081], [0.0, 6.115, 1.081], [0.0, 10.701, 3.243], [0.0, 4.586, 3.243], [-2.162, 9.172, 3.243], [-2.162, 3.057, 3.243], [-2.162, 7.643, 5.405], [2.162, 7.643, 5.405], [-4.324, 6.115, 5.405], [0.0, 6.115, 5.405], [-0.006, 10.738, 7.529], [-2.126, 3.053, 7.53], [0.028, 4.602, 7.549], [-2.181, 9.153, 7.611], [3.975, 6.24, 9.626], [1.897, 7.886, 9.91], [-2.412, 7.92, 10.078], [-1.461, 4.842, 10.371], [3.101, 4.688, 11.235], [-0.177, 1.624, 12.703], [0.891, 4.764, 12.851], [-0.115, 7.851, 12.781], [1.07, 10.841, 13.151], [-1.173, 4.735, 15.671], [3.18, 4.741, 15.459], [-2.204, 7.861, 15.527], [2.118, 7.73, 15.56], [0.026, 8.15, 18.109], [0.026, 1.3, 18.093], [-0.33, 4.708, 20.232], [4.18, 4.738, 21.363]]}}], "notes_on_the_results": {"notes": ["in cells 1, 2 and 3 the two interfaces together are rich in the semiconductor's anions, as the search could choose among a face's endings and add atoms; a real contact with fewer to draw on could have another barrier", "in cells 1, 2 and 3 none of the contact's atoms is clear of the semiconductor's, so the Fermi level is the reacted layer's, which needn't be a metal", "in all of its cells the two crystals have mixed, so the interface isn't abrupt: the barrier there is that of the mixed layer found, and not of the contact's own crystal and face, and the interface energy includes the heat of that reaction, as far as this thin cell and short search let it go", "the search could add or remove atoms at the chemical potentials given, as if from a reservoir, and the interface energy includes what that gained; had the two crystals been their only source, with pure elements left over, the same cells would give −3.34 J/m², or less if those elements reacted in turn", "in cells 2 and 3 the thin contact has sheared, changed its structure or lost its order, as most atoms in its middle have left its crystal's sites, and the interface energy includes what that gained", "the calculated gap is 0.2 to 0.4 eV narrower than the measured one"]}, "run_times": ["structure search with the learned potential PET-MAD, 3 runs (61 to 103 atoms): 328 to 766 s each on 16 vCPUs (AMD EPYC).", "r²SCAN relaxation in our DFT code, 3 runs (61 to 103 atoms): 92 to 266 s each on 16 vCPUs (AMD EPYC).", "r²SCAN single point in our DFT code (87 atoms): 286 s on 16 vCPUs (Intel Xeon).", "r²SCAN single point in our DFT code, 2 runs (61 to 103 atoms): 62 to 204 s each on 16 vCPUs (AMD EPYC)."]}